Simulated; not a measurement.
{"formula": "NaPrO2", "space_group": "I4_1/amd", "property": "effective masses", "method": {"name": "r²SCAN without spin–orbit coupling or phonons, as the bare bands' conductivity masses, averaged over each edge's carriers at 300 K", "program": "Our DFT code and BoltzTraP2 26.3.1", "known_error": "We have no test with 4f electrons in the core, and in our tests against HSE06 with spin–orbit coupling, r²SCAN's mean masses were 8% off for the electrons of 12 semiconductors and 13% off for the holes of nine, which were mostly too light."}, "notes": ["A carrier's mass is the harmonic mean over directions.", "The distance to the next band is the least at one k-point, among the states within 0.1 eV of the edge.", "Real 4f levels, which are left out, can lie within the gap, and then take the place of a band edge.", "Values are capped at 50 mₑ. A heavier mass is only rough, and the interpolation's noise can make it far too light.", "Coordinates of k are in the reciprocal axes of the conventional cell.", "The remaining notes are on the crystal's structure and ground state.", "Pr is calculated as trivalent, with its 4f electrons held in the core, so their moment and levels are left out. Its PAW file is pslibrary's, regenerated with an added f projector that was set by agreement with VASP.", "The gap in r²SCAN is usually too narrow, but the 4f levels that are left out, above all Pr's and Tb's, can really lie inside a wide gap, and make the real one narrower still."], "caution": "Some of these results are doubtful; see the notes after them.", "structure": {"origin_choice": 2, "cell": {"a": 4.784, "c": 11.135}, "sites": [["Na", "4a", 0, 0.75, 0.125], ["Pr", "4b", 0, 0.25, 0.375], ["O", "8e", 0, 0.25, 0.156]], "relaxed_in": "r²SCAN", "starting_structure": "a calculated one from the Materials Project"}, "values": {"electron_mass_mₑ": 0.42, "electron_masses_by_direction_mₑ": {"in the ab plane": 0.48, "along c": 0.34}, "electron_density_of_states_mass_mₑ": 0.42, "effective_density_of_conduction_states_at_300_K_per_cm3": 6.8e+18, "conduction_bottom_at": "Γ", "distance_to_the_next_conduction_band_eV": 0.41, "hole_mass_mₑ": 1.0, "hole_masses_by_direction_mₑ": {"in the ab plane": 0.68, "along c": "over 50"}, "hole_density_of_states_mass_mₑ": 9.9, "effective_density_of_valence_states_at_300_K_per_cm3": 7.9e+20, "valence_top_at": "zone-boundary point k = (0, 0, 1)", "distance_to_the_next_valence_band_eV": 0.0}, "ground_state": {"method": "r²SCAN", "program": "our DFT code", "energy_above_hull_meV_per_atom": 0, "magnetic_order_without_4f_moments": "none"}, "notes_on_the_results": {"notes": ["Holes, whose edge lies at the zone-boundary point k = (0, 0, 1): 0.68 mₑ in the ab plane and 55 along c, with a harmonic mean of 1.02. Their density-of-states mass, with all bands and valleys, is 9.94 mₑ. Two bands meet at the edge.", "A check of the slopes at some points suggests that the interpolation makes the holes about 8% too heavy.", "The remaining notes are on the crystal's structure and ground state.", "Learned potentials relaxed some other structures of this formula and put them higher, and DFT didn't calculate them, so one may still be lower."]}, "run_times": {"this_property": ["Our DFT code, r²SCAN single point with band energies, 3 runs (8 atoms, 75 k-points): from 6 s (bands at 1 k-point) to 12 s (bands at 196 k-points) on 4 vCPUs, summing to 25 s.", "Our DFT code, r²SCAN single point with band energies, 4 runs (8 atoms, 75 k-points): from 5 s to 7 s (both of those: bands at 320 k-points) on 16 vCPUs (AMD EPYC), summing to 24 s.", "BoltzTraP2, band interpolation and Boltzmann transport (8 atoms, 5 bands, 708 irreducible k-points): 26 s on 4 vCPUs (AMD EPYC).", "Together these used 9.8 vCPU-minutes."]}}